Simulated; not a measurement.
{"step": "AlI3* → AlI2* + I*", "covered_by": "acac*, 5 in the cell, or 2.5 a nm²", "abbreviations": {"acac": "acetylacetonate, C5H7O2"}, "face": "Al₃Sc(111)", "about": "Part of a network of reactions for the thermal atomic layer deposition of Al3Sc on itself. The slab was cut from the crystal at rev-vdW-DF2's lattice (a = 4.094 Å), and is 7.3 Å thick, with its lowest 50% of atoms held and Al and Sc outermost. In rev-vdW-DF2 it had the lowest surface energy of 9 endings of 5 low-index faces that aren't polar, each in its smallest cell, at chemical potentials midway between those of the film's equilibria with its two neighbouring solids. In rev-vdW-DF2's tests of this slab with Cl, CO and an adatom, a finer k-mesh than the energies' moved an energy of adsorption by up to 0.03 eV (2.3%), a wider cell (where the site was the same) by 0.04 eV (2.8%), and more held layers by 0.11 eV (7.6%), where the percentages are of those energies' mean size.", "method": "Plane-wave PAW DFT in our DFT code. rev-vdW-DF2 made the structures and vibrations, from starts that learned potentials proposed, and r²SCAN+rVV10, optB88-vdW and RPBE are single points on those structures. optB88-vdW is close kin to rev-vdW-DF2, so their agreement shows little. RPBE has no dispersion, so it binds large fragments too weakly, to the slab and to each other. A star marks what is adsorbed. Energies are electronic, with no zero-point energy unless they say so. PET-MAD ran with D3 dispersion. The slab is Al84Sc28, with its lowest 56 atoms held, in a cell of 2.03 nm² by 25 Å, with a dipole correction. Its k-mesh is 2×2 shifted for structures and 2×2 shifted for energies, which are extrapolated from a Gaussian smearing of 0.2 eV. Each energy had a search for lower electronic states. rev-vdW-DF2's also tested for a magnet, and the other methods have spin only where it found one. In a bond or a structure the slab's atoms are marked (s) and the layer's (l), and z is from the slab's highest atom under the layer alone. Atoms count as bonded within 1.22 times the sum of their covalent radii plus 0.1 Å, and hollows of different stacking aren't told apart. Wavenumbers are with the slab held still, so by the reduced mass the stretch of a bond to one of its atoms is too low, by up to about half where that atom is much the lighter. The layer is held still too, so the stretch of a heavy atom's bond to one of its light atoms can be several times too low. The layer's copies are spectators, and whatever the equation names is added to them. Every structure has that same count, which stay whole on the slab but are arranged anew, and its energy is taken against the layer alone, as its own search arranged it, which needn't be the lowest way. What is added can squeeze the spectators into the rest of a small cell, which can cost more than on a wide face at this coverage. Only a metal atom that is added, bare or in a complex, may bond to spectators, and not if one of its ligands is their like. Any other bond to one counts as another species, and so as another step. Whether such a layer would form, or last at a process's temperature, isn't tested here. Each reactant and product is at its lowest found, in a cell of its own with the whole layer. But AlI3* was sought by landing the free molecule, so a lower form may lie behind a barrier. A path may pass through such a form, and the values still count from the given one.", "the_layer_alone_in_rev-vdW-DF2": {"copies_by_their_bonds": {"C to 1 Al; O to 1 Al and 1 Sc (×2)": 3, "C to 1 Al; O to 1 Al and 1 Sc; O to 2 Al and 1 Sc": 1, "O to 1 Al and 1 Sc; O to 1 Sc": 1}}, "search": "The learned potential PET-MAD began 18 scans and 40 guesses with the bonds half made, tried tops in 64 further arrangements of the spectators, and refined the lowest. DFT tried 4 of its lowest paths, and a lower one may exist. Moves between sites, of the spectators too, are taken to be faster than the step.", "known_errors": ["Against 15 barriers of small molecules on Ru, Rh, Ir and NiAl, derived from measurements (three are those of functionals that match molecular beams, one of them RPBE), the mean absolute error was 0.41 eV (46% of the mean size) in rev-vdW-DF2, 0.50 (55%) in r²SCAN+rVV10, 0.35 (39%) in optB88-vdW and 0.16 (18%) in RPBE. On average rev-vdW-DF2 put the 7 from the gas 0.56 eV (77%) too low, the 5 splittings on the surface 0.29 eV (31%) too low and the 3 recombinations 0.28 eV (22%) too high. In rev-vdW-DF2, 29 differences between them of over 0.2 eV (0.87 on average) were 58% off, and 86% had the right sign. So rev-vdW-DF2 missed our pass mark (0.2 eV and 25%, with differences under 50% off and 85% right in sign). RPBE met it. Trends between faces are barely tested. No measured case had a halogen, a precursor or a large ligand, or was on Mo or a silicide.", "In all 26 whole reactions that were checked against tabulated enthalpies (of metal halides, carbonyls and RuO₄), all four methods put the way from the gaseous precursor to the film too far uphill, by a mean 1.6 to 1.9 eV a molecule (47% to 57% of the mean size). Their spread doesn't show this error, and how it's shared among the steps is unknown.", "That check is of clean faces. Among spectators only two values were checked, water's binding among O on Ru and CO's barrier to burning among O on Rh (with 0.44 of a layer, against the measured 0.5), and the mean absolute error was 0.18 eV (20% of the mean size) in rev-vdW-DF2, 0.33 (37%) in r²SCAN+rVV10, 0.18 (21%) in optB88-vdW and 0.27 (30%) in RPBE. These are too few for a pass.", "A lower arrangement may exist. A fragment that is no step's reactant has seldom had such a start.", "Of 161 random states and tops on covered faces, a search twice as long from another seed found one lower by over 0.1 eV for 29 (18%), by 1.12 eV at most, and only a higher one for 25. It found one for 1 of the 2 that had none.", "In 14 random cases with no spin in the narrower cells, VASP's r²SCAN+rVV10 gave the saddles' heights over their two ends within 0.008 eV of this program's on average (1.0% of their mean size), and 0.04 eV at worst."], "outcome": "The top is a saddle that was converged on DFT's forces, with a negative curvature along its mode. DFT relaxations from its two sides gave the structures before and after it. Those could stop at 0.05 eV/Å, so either may be a shelf and no true minimum.", "top_above_the_reactants_eV": {"covered": {"rev-vdW-DF2": 0.03, "r²SCAN+rVV10": 0.04, "optB88-vdW": 0.02, "RPBE": 0.04, "range": "0.02 eV, of values near zero (0.02 eV without RPBE)"}, "clean": {"rev-vdW-DF2": 0.19, "r²SCAN+rVV10": 0.18, "optB88-vdW": 0.2, "RPBE": 0.14}}, "top_above_the_free_molecule_eV": {"covered": {"rev-vdW-DF2": -1.54, "r²SCAN+rVV10": -1.62, "optB88-vdW": -1.62, "RPBE": 1.05, "range": "2.67 eV, 183% of their mean size (0.08 eV without RPBE)", "signs": "differ, but only by RPBE's"}, "clean": {"rev-vdW-DF2": -2.34, "r²SCAN+rVV10": -2.35, "optB88-vdW": -2.35, "RPBE": -1.13}}, "rise_of_the_top_from_the_clean_face_eV": {"rev-vdW-DF2": 0.79, "r²SCAN+rVV10": 0.73, "optB88-vdW": 0.73, "RPBE": 2.19, "range": "1.46 eV, 132% of their mean size (0.06 eV without RPBE)", "signs": "agree"}, "rates": {"about": "By transition-state theory, at kT/h over the highest in free energy of the top and the two sides, with no tunnelling, diffusion or count of equivalent paths. Where two fragments meet, a constant is per site, and is to be multiplied by both coverages. The adsorbate's atoms vibrate harmonically on a rigid slab, with imaginary modes and those under 50 cm⁻¹ raised to that, which understates the entropy of what is loosely bound. They leave out the layer's own vibrations and the entropy of its arrangements. The products apart have no energy here, so no rise to them is counted.", "°C": [200, 300, 400], "forward": {"rev-vdW-DF2_zero_point_change_to_the_top_eV": 0.0, "rev-vdW-DF2_prefactor_over_the_top_at_300_°C_per_s": "1.3e+12", "log10_rate_constant_per_s": {"rev-vdW-DF2": [11.8, 11.9, 11.9], "r²SCAN+rVV10": [11.7, 11.7, 11.8], "optB88-vdW": [11.9, 11.9, 12.0], "RPBE": [11.7, 11.8, 11.8], "range": [0.2, 0.2, 0.2], "range_without_RPBE": [0.2, 0.2, 0.2]}}, "from_the_gas": {"about": "Of an ideal gas that is trapped at every collision, and then either leaves or takes this step, on 15 sites a nm². It assumes a free way to where the path begins, which may be a ready hole in the layer, so the real chance may be orders of magnitude lower.", "collisions_per_site_and_s_at_10_Pa": [4000.0, 3600.0, 3400.0], "log10_chance_per_collision_if_the_way_in_is_free": {"rev-vdW-DF2": [0.0, 0.0, 0.0], "r²SCAN+rVV10": [0.0, 0.0, 0.0], "optB88-vdW": [0.0, 0.0, 0.0], "RPBE": [-16.7, -14.6, -13.0], "range": [16.7, 14.6, 13.0], "range_without_RPBE": [0.0, 0.0, 0.0]}}}, "in_rev-vdW-DF2": {"apart": {"AlI3*": "Al to 3 Al; I to 1 Sc (×2)"}, "along_the_path": {"before": {"eV_against_the_top_on_the_structures_mesh": -0.02, "parting_Al1–I3_Å": 2.85, "bonded": "Al to 3 Al; I to 1 Sc (×2)"}, "top": {"eV_against_the_top_on_the_structures_mesh": 0.0, "parting_Al1–I3_Å": 3.28, "bonded": "Al to 3 Al and 1 Sc; I to 1 Sc (×2)"}, "after": {"eV_against_the_top_on_the_structures_mesh": -0.05, "parting_Al1–I3_Å": 4.2, "bonded": "Al to 3 Al and 1 Sc; I to 1 Sc; I to 1 Al and 1 Sc"}}, "at_the_top": {"bonds_to_the_slab_Å": {"Al1–Al(s)": [2.57, 2.63, 2.95], "Al1–Sc(s)": [3.3], "I2–Sc(s)": [3.08], "I3–Sc(s)": [2.98]}, "own_bonds_Å": {"Al1–I2": 2.75, "Al1–I4": 2.58}, "bader_charge_e": -1.09, "bader_charges_e": {"Al1": 0.9, "I2": -0.69, "I3": -0.59, "I4": -0.7}, "work_function_eV": {"the_layer_alone": 3.25, "with_it": 3.45}, "wavenumbers_cm-1": "15i 33 35 57 62 66 73 88 93 132 193 337", "to_the_nearest_spectators_Å": ["I3–H(l) 2.82", "I2–H(l) 3.04", "I2–H(l) 3.13"], "structure_Å": "Al1 0.00 0.00 1.65; I2 1.48 1.99 2.84; I3 1.77 -2.61 2.55; I4 -1.60 -0.61 3.59; Sc(s) 1.72 2.09 -0.24; Al(s) 1.28 -0.69 -0.46; Al(s) -1.53 -1.47 -0.40; Al(s) -1.00 1.26 -0.43; Sc(s) 0.67 -3.46 -0.08; H(l) 0.63 -5.10 3.28; H(l) 3.60 4.13 3.27; H(l) -0.51 4.31 3.53"}}, "notes": ["Some of the clean face's values are from a cell of another width.", "In RPBE the reactant lies above the free molecule at this structure, so barriers and rates from that state mean little there."], "doubts": ["The barrier to getting through the layer from the gas has no estimate here, and may be what limits this step.", "Some of these results are doubtful; see the notes after them."], "notes_on_the_results": {"doubts": ["In rev-vdW-DF2 1 of 6 starts of AlI3* didn't stay as they were. The lowest of those became AlI* + 2 I*, 0.61 eV below the given state, which may be short-lived."]}, "run_times": ["a search for a fragment's layers with the learned potential PET-MAD (252 atoms): 11,792 s on 16 vCPUs (AMD EPYC).", "anneals by molecular dynamics, and relaxations with a learned potential, and not DFT (182 atoms): 120 s on one shared H100.", "relaxations with a learned potential, and not DFT (182 atoms): 3 s on one shared H100.", "rev-vdW-DF2 relaxation of a slab in our DFT code, 5 runs (182 atoms): 227 to 1,017 s each on 16 vCPUs (AMD EPYC, Intel Xeon).", "rev-vdW-DF2 single point on a slab in our DFT code, with a search for lower electronic states, 4 runs (182 to 186 atoms): 84 to 441 s each on 16 vCPUs (AMD EPYC, Intel Xeon).", "a search for a fragment's poses with the learned potential PET-MAD (116 atoms): 979 s on 16 vCPUs (AMD EPYC).", "a search for a step's saddles with the learned potential PET-MAD, 2 runs (116 to 186 atoms): 1,966 to 5,391 s each on 16 vCPUs (Intel Xeon).", "a search for a fragment's poses among spectators with the learned potential PET-MAD (186 atoms): 2,248 s on 16 vCPUs (AMD EPYC).", "rev-vdW-DF2 search for a saddle and its ends in our DFT code, with the learned potential PET-MAD choosing the steps (186 atoms): 4,836 s on 16 vCPUs (Intel Xeon).", "r²SCAN+rVV10 single point on a slab in our DFT code, with a search for lower electronic states, 2 runs (182 to 186 atoms): 134 to 177 s each on 16 vCPUs (AMD EPYC, Intel Xeon).", "optB88-vdW single point on a slab in our DFT code, with a search for lower electronic states, 2 runs (182 to 186 atoms): 55 to 178 s each on 16 vCPUs (AMD EPYC, Intel Xeon).", "RPBE single point on a slab in our DFT code, with a search for lower electronic states, 2 runs (182 to 186 atoms): 36 to 52 s each on 16 vCPUs (AMD EPYC).", "rev-vdW-DF2 force constants of an adsorbate by finite differences in our DFT code (186 atoms): 544 s on 16 vCPUs (Intel Xeon)."]}